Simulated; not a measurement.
{"formula": "KrF2", "space_group": "P4_2/mnm", "property": "refractive index and optical absorption", "method": {"name": "r²SCAN+rVV10 by independent particles, moved to HSE06's gap, without excitons, local fields, phonons or spin–orbit coupling", "program": "dft", "known_error": "In our tests on three crystals of molecules or rare-gas atoms the refractive index was 6 to 9% too high, partly because their relaxed cells are denser than the measured ones."}, "notes": ["Local fields, which are strong in a molecule or a molecular ion, would lower the index most along its bonds, and can halve the birefringence.", "The onsets rest on HSE06's gap, which is too narrow in such crystals, and leave out excitons, which lower a real edge and so take back much of that error, or reverse it. In our two tests, that gap lay 0.3 and 0.4 eV above the measured edge of absorption.", "Coordinates of k are in the reciprocal axes of the conventional cell.", "The remaining notes are on the crystal's structure and ground state.", "A real form can lie above another if it is made at high pressure or temperature. DFT can also misrank two forms, as r²SCAN puts rutile above anatase, and hcp Co above bcc.", "In a crystal of molecules, the gap in r²SCAN+rVV10 was typically 35 to 45% narrower than by G₀W₀ in our tests."], "values": {"refractive_index_at_long_wavelengths": 1.71, "electronic_permittivity": 2.93, "refractive_index_at_589_nm": 1.75, "refractive_index_at_589_nm_by_polarisation": {"across c": 1.91, "along c": 1.38}, "birefringence_at_long_wavelengths": 0.483, "birefringence_at_589_nm": 0.531, "abbe_number": 25, "onset_of_direct_absorption_at_1_per_μm_eV": 5.25, "onset_above_band_gap_eV": 0.48, "onset_of_direct_absorption_at_10_per_μm_eV": 6.08, "direct_absorption_at_589_nm_per_μm": 0, "efficiency_of_an_ideal_solar_cell_0.5_μm_thick_by_direct_absorption_percent": 0.0}, "structure": {"cell": {"a": 4.481, "c": 5.732}, "sites": [["Kr", "2a", 0, 0, 0], ["F", "4f", 0.2998, 0.2998, 0]], "relaxed_in": "r²SCAN+rVV10", "starting_structure": "a calculated one from the Materials Project"}, "ground_state": {"method": "r²SCAN+rVV10", "program": "dft", "energy_above_hull_meV_per_atom": 19, "magnetic_order": "none"}, "notes_on_the_results": {"notes": ["Every transition is moved up by 1.52 eV, which makes the least direct gap 5.04 eV, as in HSE06. The band gap in HSE06 is 4.77 eV, and without phonons nothing is absorbed between the two.", "The transition across r²SCAN+rVV10's least direct gap, at a point near k = (0.23, 0.23, 0), is weak: its Kane energy 2|p|²/m is 0.02 eV, as a mean over polarisations (0.00 across c and 0.06 along c). The first transition at that point whose mean Kane energy is 1 eV or more lies 1.12 eV higher.", "Some polarisation reaches 1 per μm at 5.08 eV, and at 5.28 eV all of them do, a spread of 0.21 eV. By axis, it is first reached at 5.28 eV across c and 5.08 eV along c.", "Up to 12 eV, the mean ε₂, smoothed by 0.1 eV, has peaks of 15 at 6.2 eV and 3.9 at 7.8 eV.", "The remaining notes are on the crystal's structure and ground state.", "The crystal lies 19 meV per atom above another structure of this formula, a measured one (COD 4319839) in space group I4/mmm."]}, "run_times": {"this_property": ["HSE06 single point with band energies (6 atoms, 54 k-points, bands at 5 k-points): 10 s on 16 vCPUs (Intel Xeon).", "r²SCAN+rVV10 single point with independent-particle optics (6 atoms, 150 k-points, 75-point k-mesh for the optics, 46 bands, k·p interpolation between the k-points): 18 s on 4 vCPUs (Intel Xeon).", "r²SCAN+rVV10 single point with independent-particle optics (6 atoms, 150 k-points, 1 k-point for the optics, 13 empty bands): 11 s on 4 vCPUs (Intel Xeon).", "Together these used 4.6 vCPU-minutes."]}}